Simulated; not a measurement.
{"series": "added S (3/2 for each (1×1) cell), on bare B2 (110) faces of the class: metal", "what_changes": "the material, and with it the slab's cell and thickness", "about": "These values are gathered from the members' own records, and the series may have further members that aren't given here. A pair of members is compared in the methods that have both. The methods disagree on it if two put it in opposite orders, each by more than any stated margin, and it's otherwise too close to tell if one is within that margin. Signs are counted likewise. A percentage is null where the mean size is within the margin. Agreement between methods doesn't show that they're right.", "quantities": [{"quantity": "the mean energy of 1/2 S₂(g) → S(surface), in eV", "methods_and_checks": ["r²SCAN+rVV10, on the lowest structures that a search on learned potentials and DFT's relaxations found. A mean or a change counts from the starting surface. RPBE and rev-vdW-DF2 are single points on the r²SCAN+rVV10 structures and lattice, and of those only rev-vdW-DF2 has dispersion. The cell keeps the untreated lattice, so a modified layer can be strained. Energies have no zero-point, thermal or spin–orbit terms, and none is a barrier. Against measurements, r²SCAN+rVV10 overbound atoms on metals by a mean 12% of their bonds (28% for halogens), where RPBE erred by 5%, and its shifts of levels were off by 38%. Both missed our marks."], "members": [{"member": "bare NiAl(110), at 13.0 per nm²", "note": "Back bonds broken in the cell: 33. Added atoms that lie beneath a neighbour: 6. Atoms other than H, N, O, S and halogens that lie over 1.2 Å from the starting places that they best match: 5 Al (up to 3.4 Å; 5 lifted by over 1.5 Å, and at most 2.9) and 3 Ni (up to 3.2 Å). With so many moved, another matching of the atoms could give far fewer broken and new bonds. New bonds among the surface's own atoms: 6 Ni–Ni and 2 Al–Ni. Its own record lists a doubt.", "r²SCAN+rVV10": -2.0, "RPBE": -1.42, "rev-vdW-DF2": -1.91}, {"member": "bare RuAl(110), at 12.0 per nm²", "note": "Back bonds broken in the cell: 14. Added atoms that lie beneath a neighbour: 2. Atoms other than H, N, O, S and halogens that lie over 1.2 Å from the starting places that they best match: 3 Al (up to 3.3 Å; 3 lifted by over 1.5 Å, and at most 2.6). Its own record lists a doubt.", "r²SCAN+rVV10": -2.32, "RPBE": -1.68, "rev-vdW-DF2": -2.21}], "agreement": {"margin": 0.03, "all methods": {"on_each_member's_sign": {"agree": 2, "disagree": 0}, "on_each_pair's_order": {"agree": 1, "disagree": 0}}, "RPBE against r²SCAN+rVV10": {"on_each_member's_sign": {"agree": 2, "disagree": 0}, "on_each_pair's_order": {"agree": 1, "disagree": 0}, "mean_difference": 0.61, "mean_absolute_difference_as_percent_of_the_mean_size": 28.2, "mean_absolute_difference_in_changes_between_members_as_percent_of_their_mean_size": 18.7}, "rev-vdW-DF2 against r²SCAN+rVV10": {"on_each_member's_sign": {"agree": 2, "disagree": 0}, "on_each_pair's_order": {"agree": 1, "disagree": 0}, "mean_difference": 0.1, "mean_absolute_difference_as_percent_of_the_mean_size": 4.6, "mean_absolute_difference_in_changes_between_members_as_percent_of_their_mean_size": 6.2}}}, {"quantity": "the change of the work function, in eV", "methods_and_checks": ["r²SCAN+rVV10, on the lowest structures that a search on learned potentials and DFT's relaxations found. A mean or a change counts from the starting surface. RPBE and rev-vdW-DF2 are single points on the r²SCAN+rVV10 structures and lattice, and of those only rev-vdW-DF2 has dispersion. The cell keeps the untreated lattice, so a modified layer can be strained. Energies have no zero-point, thermal or spin–orbit terms, and none is a barrier. Against measurements, r²SCAN+rVV10 overbound atoms on metals by a mean 12% of their bonds (28% for halogens), where RPBE erred by 5%, and its shifts of levels were off by 38%. Both missed our marks. A rebuilt layer's shift of levels depends on the structure that its search ended in, which all the methods share. In 76 such layers a second search moved it by a mean 22% (0.24 eV) in r²SCAN+rVV10, and by up to 2 eV, with a change of sign. It moved 78 plain overlayers' shifts by a mean 4%, and seven of those by 0.05 to 0.5 eV."], "members": [{"member": "bare NiAl(110), at 13.0 per nm²", "note": "Its own record lists a doubt.", "r²SCAN+rVV10": 0.6, "RPBE": 0.62, "rev-vdW-DF2": 0.63}, {"member": "bare RuAl(110), at 12.0 per nm²", "note": "Its own record lists a doubt.", "r²SCAN+rVV10": 1.35, "RPBE": 1.29, "rev-vdW-DF2": 1.19}], "agreement": {"margin": 0.03, "all methods": {"on_each_member's_sign": {"agree": 2, "disagree": 0}, "on_each_pair's_order": {"agree": 1, "disagree": 0}}, "RPBE against r²SCAN+rVV10": {"on_each_member's_sign": {"agree": 2, "disagree": 0}, "on_each_pair's_order": {"agree": 1, "disagree": 0}, "mean_difference": -0.02, "mean_absolute_difference_as_percent_of_the_mean_size": 4.1, "mean_absolute_difference_in_changes_between_members_as_percent_of_their_mean_size": 10.7}, "rev-vdW-DF2 against r²SCAN+rVV10": {"on_each_member's_sign": {"agree": 2, "disagree": 0}, "on_each_pair's_order": {"agree": 1, "disagree": 0}, "mean_difference": -0.065, "mean_absolute_difference_as_percent_of_the_mean_size": 9.7, "mean_absolute_difference_in_changes_between_members_as_percent_of_their_mean_size": 25.3}}}]}